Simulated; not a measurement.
{"formula": "HfVCAs", "space_group": "P-3m1", "property": "Bader charges", "method": {"name": "r²SCAN, with Bader's analysis of the density", "program": "our DFT code", "known_error": "In our tests on over 100 crystals, our DFT code's and VASP's mean charges of an element differed by 0.01 e in the median, and by about 0.3 e at most, in perchlorates, where our DFT code's match a calculation with all the electrons."}, "notes": ["Sites are numbered by element in the order of the structure's list, and are given only where an element's atoms differ by 0.05 e or more.", "A Bader charge is not an oxidation state: in a salt it's usually smaller, and in an alloy it also counts how the atoms share the space.", "Our own script averages the atoms' charges, and gives any maximum of the density on a bond between two like atoms of a non-metal or metalloid to those atoms.", "Electrons between the atoms, as in an electride, count as an atom's unless the density has a maximum there.", "The values leave out spin–orbit coupling."], "structure": {"cell": {"a": 3.267, "c": 11.855}, "sites": [["Hf", "2d", "1/3", "2/3", 0.1065], ["V", "2d", "1/3", "2/3", 0.4164], ["C", "1a", 0, 0, 0], ["C", "1b", 0, 0, 0.5], ["As", "2d", "1/3", "2/3", 0.726]], "relaxed_in": "r²SCAN", "starting_structure": "a calculated one from the Open Quantum Materials Database"}, "values": {"mean_charges_e": {"Hf": 1.77, "V": 1.36, "C": -1.98, "As": -1.15}, "charges_of_unlike_sites_e": {"C1": -2.21, "C2": -1.75}, "mean_basin_volumes_Å3": {"Hf": 12.3, "V": 9.0, "C": 12.9, "As": 20.6}}, "ground_state": {"method": "r²SCAN", "program": "our DFT code", "energy_above_hull_meV_per_atom": 53, "magnetic_order": "none"}, "run_times": {"this_property": ["Our DFT code, r²SCAN single point with Bader charges (8 atoms, 972 k-points): 27 s on 4 vCPUs (AMD EPYC)."]}}